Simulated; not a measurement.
{"formula": "K3Sm2TbSe6", "space_group": "C2/m", "property": "band gap", "method": {"name": "HSE06, without phonons or spin–orbit coupling", "program": "our DFT code", "known_error": "In our tests on six semiconductors with 4f electrons in the core, HSE06's gap was narrower than the measured one, mostly an edge of absorption, by 0.35 eV on average and by up to 0.6."}, "notes": ["HSE06's band edges were sought on its k-mesh, at points where the ground state's bands lie at or near their edges, and where its own levels pointed to a narrower gap. So a place that symmetry doesn't fix is usually taken from those bands, and is only rough.", "Real 4f levels can lie within the gap, and absorb light below it.", "Coordinates of k are in the reciprocal axes of the conventional cell.", "The remaining notes are on the crystal's structure and ground state.", "Sm and Tb are calculated as trivalent, with their 4f electrons held in the core, so those moments and levels are left out. Their PAW files are pslibrary's, regenerated with an added f projector that was set by agreement with VASP.", "Sm's empty 4f level may really lie below the conduction band, and narrow the gap."], "values": {"band_gap_eV": 2.65, "gap_type": "indirect", "valence_top_at": "Γ", "conduction_bottom_at": "zone-boundary point k = (0, 1, 0)", "least_direct_gap_eV": 3.14, "least_direct_gap_at": "near k = (0, 0.85, 0)"}, "structure": {"cell": {"a": 7.329, "b": 12.693, "c": 7.946, "beta": 107.92}, "sites": [["K", "2a", 0, 0, 0], ["K", "4g", 0, 0.3325, 0], ["Sm", "4h", 0, 0.1666, 0.5], ["Tb", "2d", 0, 0.5, 0.5], ["Se", "4i", 0.2409, 0, 0.7108], ["Se", "8j", 0.2349, 0.3353, 0.7106]], "relaxed_in": "r²SCAN+rVV10", "starting_structure": "a calculated one from the Alexandria database"}, "ground_state": {"method": "r²SCAN+rVV10", "program": "our DFT code", "energy_above_hull_meV_per_atom": 1, "band_gap_eV": 2.18, "magnetic_order_without_4f_moments": "none"}, "run_times": {"this_property": ["Our DFT code, HSE06 single point with band energies (12 atoms, 30 k-points, bands at 6 k-points): 4.8 min on 16 vCPUs (Intel Xeon)."]}}